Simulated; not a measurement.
{"formula": "HfZrGe", "space_group": "I4/mmm", "property": "relaxed structure and formation energy", "method": {"name": "r²SCAN", "program": "dft", "known_error": "On alloys and other crystals with few anions or none in our tests, it missed measured formation enthalpies by 0.05 eV per atom and volumes by 1.5% on average. Its competing phases and elements may have used any of our builds. Put on one zero, their energies agreed within 0.13 meV per atom in nine of ten, but about one magnetic run in fifty ended in another state."}, "notes": ["A learned potential took the relaxation's first steps, and DFT finished it. No distortion of lower symmetry was looked for, except any that an order of spins or orbitals brings, so the crystal may be unstable against one.", "The values with spin–orbit coupling rest on a further run, with no atom moved. All the others leave it out.", "The hull is built from a list of measured and predicted phases of these elements, in the same method. Most of those were relaxed by a learned potential and then loosely by DFT, which in a few left the potential's cell as it was.", "In our tests the cohesive energies of 22 transition metals missed by 0.4 eV per atom on average, and a compound carries its elements' errors in proportion.", "The states at the Fermi level are averaged over about 0.1 eV.", "The formation energy is relative to hcp Hf, ω-Zr (lower in r²SCAN than its usual form) and diamond Ge."], "values": {"formation_energy_eV_per_atom": -0.682, "energy_above_hull_meV_per_atom": 84, "cohesive_energy_eV_per_atom": 5.99, "band_gap_eV": 0.0, "states_at_fermi_level_per_eV_per_atom": 0.61, "unenhanced_sommerfeld_coefficient_mJ_per_K2_per_mol_of_atoms": 1.44, "density_g_per_cm3": 9.61, "volume_Å3_per_atom": 19.73, "magnetic_order": "none", "formation_energy_with_spin_orbit_eV_per_atom": -0.68, "band_gap_with_spin_orbit_eV": 0.0, "states_at_fermi_level_with_spin_orbit_per_eV_per_atom": 0.62, "dimensions_of_bonding": 3, "is_polar": false, "nearest_neighbours_Å": {"Hf–Hf": 2.78, "Zr–Ge": 2.81}, "neighbours": {"Hf": "4 Hf at 2.78 Å, 4 Ge at 2.87 Å and 4 Zr at 3.38 Å [distorted cuboctahedron]", "Zr": "5 Ge (1 at 2.81 and 4 at 2.85 Å), 4 Hf at 3.38 Å and 4 Zr at 3.52 Å", "Ge": "5 Zr (1 at 2.81 and 4 at 2.85 Å) and 4 Hf at 2.87 Å"}, "shortest_distances_of_other_pairs_Å": {"Ge–Ge": 3.93}, "lowest_mixture_of_other_formulas": [{"formula": "Hf2Ge", "space_group": "I4/mcm", "share_of_atoms": 0.5, "formation_energy_eV_per_atom": -0.718, "structure_is_from": "the Materials Project"}, {"formula": "Zr2Ge", "space_group": "I4/mcm", "share_of_atoms": 0.5, "formation_energy_eV_per_atom": -0.806, "structure_is_by_analogy": true}], "energy_above_that_mixture_meV_per_atom": 80}, "structure": {"cell": {"a": 3.931, "c": 15.317}, "sites": [["Hf", "4c", 0, 0.5, 0], ["Zr", "4e", 0, 0, 0.1793], ["Ge", "4e", 0, 0, 0.363]], "relaxed_in": "r²SCAN", "before_relaxation": {"source": "a calculated one from the Alexandria database", "space_group": "I4/mmm", "cell": {"a": 3.946, "c": 15.376}, "sites": [["Hf", "4c", 0, 0.5, 0], ["Zr", "4e", 0, 0, 0.1795], ["Ge", "4e", 0, 0, 0.3628]]}}, "notes_on_the_results": {"notes": ["The crystal lies 84 meV per atom above another structure of this formula, one from Alexandria in space group P-62m. That structure has a formation energy of −0.765 eV per atom and 19.8 Å³ per atom, and is listed with 9 atoms in its primitive cell. On its own mesh of k-points, that structure's gap is zero in r²SCAN.", "No lower state came from starting with parallel or opposed spins."]}, "run_times": {"relaxation_and_ground_state": ["The learned potential PET-MAD, first guess at the structure, which DFT may not use (6 atoms): 20 s on 4 vCPUs (Intel Xeon).", "r²SCAN single point, 11 runs: from 14 s (6 atoms, 400 k-points, spin-polarised, light settings) to 49 s (12 atoms, 196 k-points, spin-polarised, light settings) on 4 vCPUs (Intel Xeon), summing to 5.0 min.", "r²SCAN single point, 2 runs (12 atoms, spin-polarised, light settings): 19 s (200 k-points) and 22 s (288 k-points) on 16 vCPUs.", "r²SCAN relaxation (6 atoms, 400 k-points, 5 steps): 30 s on 4 vCPUs (Intel Xeon).", "r²SCAN single point with band energies (6 atoms, 400 k-points, bands at 172 k-points): 18 s on 4 vCPUs (Intel Xeon).", "r²SCAN single point with density of states (6 atoms, 144 k-points, 1,152-point k-mesh for the density of states): 12 s on 4 vCPUs (Intel Xeon).", "r²SCAN+SOC single point with density of states (6 atoms, 144 k-points, 1,152-point k-mesh for the density of states): 25 s on 16 vCPUs (Intel Xeon).", "Together these used 43 vCPU-minutes."]}}